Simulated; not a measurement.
{"formula": "La5Cu4AuAl15", "space_group": "I4mm", "property": "orbital make-up of the electronic states", "method": {"name": "r²SCAN, with Löwdin's projections of the states", "program": "our DFT code", "known_error": "In our tests on 61 crystals, our DFT code and VASP agreed within 0.05 eV on a centre and 1 point on a share nine times in ten, but another choice of orbitals often changes a share by 10 to 60% of itself, and typically moves a centre by 0.1 eV, or by 0.3 for an early metal's d and 0.7 for a metal's p."}, "notes": ["Our DFT code projects the states on free atoms' orbitals, made orthogonal by Löwdin's method, and our own script averages over energy, so counts and shares are approximate.", "A shell's centre is the mean energy of the middle 80% of its filled states, over all its element's atoms, and its marks are the means around their 10% and 90% points. Its count includes its share of the bonds, so a formally empty shell has one too.", "Energies are from the Fermi level, and states are counted down to −12 eV, or −17 for La 5d and Al 3p. A shell may have gaps between its marks, so its centre is a mean and needn't be a level. Weight in a distant band can pull a mark far out, and the centre too.", "Densities of states are of both spins, and are converged to about 5%, except beside narrow peaks and in dips. Those at the Fermi level are averaged over about 0.1 eV, so beside a steep edge they take in its tail.", "The rest of the states lies in shells that aren't named, such as most elements' outer s, or in no orbital, as between the atoms. Most metals' empty p shells aren't projected on, so their neighbours' counts and shares take in part of that weight.", "The d shell of La is wide enough to take in part of the neighbours' states, so its weight in the filled states and at the Fermi level can be too high.", "The f shell of La is empty in the free atom, so its count is mixed in from other states, and its weight in the filled states and at the Fermi level depends much on the projection.", "These states are calculated without spin–orbit coupling, which would split Au 5d."], "values": {"filled_shells": {"La 5d": {"electrons_per_atom": 2.4, "centre_eV": -2.09, "lower_mark_eV": -5.9, "upper_mark_eV": -0.4}, "La 4f": {"electrons_per_atom": 0.1, "centre_eV": -1.64, "lower_mark_eV": -4.5, "upper_mark_eV": -0.2}, "Cu 3d": {"electrons_per_atom": 9.7, "centre_eV": -3.57, "lower_mark_eV": -4.1, "upper_mark_eV": -2.8}, "Au 5d": {"electrons_per_atom": 9.5, "centre_eV": -5.73, "lower_mark_eV": -6.5, "upper_mark_eV": -4.5}, "Al 3p": {"electrons_per_atom": 2.2, "centre_eV": -2.96, "lower_mark_eV": -7.4, "upper_mark_eV": -0.7}}, "states_at_the_fermi_level_per_eV_per_atom": 0.26, "mean_states_per_eV_per_atom_in_ranges_from_the_fermi_level": {"−1.5 to 0 eV": 0.54, "−0.3 to 0 eV": 0.33, "0 to 0.3 eV": 0.21, "0 to 1.5 eV": 0.34}, "shares_at_the_fermi_level_percent": {"Al 3p": 42, "La 5d": 36, "La 4f": 4, "Cu 3d": 3, "Au 5d": 1, "the rest": 13}, "states_at_the_fermi_level_per_eV_per_atom_of_its_element": {"La 5d": 0.48, "La 4f": 0.056, "Cu 3d": 0.057, "Au 5d": 0.055, "Al 3p": 0.19}}, "structure": {"cell": {"a": 4.307, "c": 53.507}, "sites": [["La", "2a", 0, 0, 0], ["La", "2a", 0, 0, 0.1988], ["La", "2a", 0, 0, 0.3971], ["La", "2a", 0, 0, 0.5996], ["La", "2a", 0, 0, 0.798], ["Cu", "2a", 0, 0, 0.0726], ["Cu", "2a", 0, 0, 0.2709], ["Cu", "2a", 0, 0, 0.6718], ["Cu", "2a", 0, 0, 0.87], ["Au", "2a", 0, 0, 0.472], ["Al", "2a", 0, 0, 0.118], ["Al", "2a", 0, 0, 0.3162], ["Al", "2a", 0, 0, 0.5191], ["Al", "2a", 0, 0, 0.7172], ["Al", "2a", 0, 0, 0.9154], ["Al", "4b", 0, 0.5, 0.0498], ["Al", "4b", 0, 0.5, 0.1491], ["Al", "4b", 0, 0.5, 0.2482], ["Al", "4b", 0, 0.5, 0.3473], ["Al", "4b", 0, 0.5, 0.4463]], "relaxed_in": "r²SCAN", "starting_structure": "a calculated one from the Materials Project"}, "ground_state": {"method": "r²SCAN", "program": "our DFT code", "energy_above_hull_meV_per_atom": 2, "magnetic_order": "none"}, "notes_on_the_results": {"notes": ["Within 1.5 eV of the Fermi level the density of states, per eV and atom and averaged over about 0.1 eV, is highest (0.76) at −1.20 eV. It stays above half of that from −2.43 to −0.28 eV, which reaches beyond those 1.5 eV. Within 1.5 eV of the Fermi level it is lowest (0.19) at +0.30 eV."]}, "run_times": {"this_property": ["Our DFT code, r²SCAN single point with density of states (25 atoms, 8×8×8 k-mesh, 15×15×15 k-mesh for the density of states): 4.8 min on 16 vCPUs (AMD EPYC)."]}}